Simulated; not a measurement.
{"formula": "K3Na2InBr6", "space_group": "C2/m", "property": "refractive index and optical absorption", "method": {"name": "r²SCAN+rVV10 by independent particles, moved to HSE06's gap, without excitons, local fields, phonons or spin–orbit coupling", "program": "dft", "known_error": "In our tests on 54 crystals with direct gaps over 1.2 eV, it missed the refractive index measured below the gap by 3% on average, while Abbe numbers were about a quarter too high, and absorption near the edge was often only half the measured."}, "notes": ["The onsets share the error of HSE06's gap. In our tests on 31 oxides and halides of Zn, Cd, Ga, In, Ge, Sn or Sb, HSE06's gap was nearly always narrower than the measured one, by 0.55 eV on average.", "Coordinates of k are in the reciprocal axes of the conventional cell.", "The remaining notes are on the crystal's structure and ground state.", "The gap of a halide in r²SCAN+rVV10 is typically 25 to 35% too narrow, by our tests."], "values": {"refractive_index_at_long_wavelengths": 1.78, "electronic_permittivity": 3.15, "refractive_index_at_589_nm": 1.83, "refractive_index_at_589_nm_by_polarisation": {"along b": 1.82, "at 34° from a": 1.82, "at 46° from c": 1.84}, "birefringence_at_long_wavelengths": 0.017, "birefringence_at_589_nm": 0.015, "abbe_number": 20, "onset_of_direct_absorption_at_1_per_μm_eV": 3.85, "onset_above_band_gap_eV": 0.03, "onset_of_direct_absorption_at_10_per_μm_eV": 4.23, "direct_absorption_at_589_nm_per_μm": 0, "efficiency_of_an_ideal_solar_cell_0.5_μm_thick_by_direct_absorption_percent": 0.2}, "structure": {"cell": {"a": 19.425, "b": 4.475, "c": 9.029, "beta": 102.24}, "sites": [["K", "2a", 0, 0, 0], ["K", "4i", 0.3385, 0, 0.6634], ["Na", "4i", 0.3285, 0, 0.1573], ["In", "2c", 0, 0, 0.5], ["Br", "4i", 0.1702, 0, 0.6088], ["Br", "4i", 0.1716, 0, 0.0739], ["Br", "4i", 0.4881, 0, 0.2396]], "relaxed_in": "r²SCAN+rVV10", "starting_structure": "a calculated one from the Alexandria database"}, "ground_state": {"method": "r²SCAN+rVV10", "program": "dft", "energy_above_hull_meV_per_atom": 33, "magnetic_order": "none"}, "notes_on_the_results": {"notes": ["Every transition is moved up by 0.51 eV, which makes the least direct gap 3.82 eV, as in HSE06. That is also its band gap, to within 0.02 eV.", "The transition across r²SCAN+rVV10's least direct gap, at the zone-boundary point k = (1, 0, −0.5), is allowed: its Kane energy 2|p|²/m is 1.07 eV, as a mean over polarisations.", "Some polarisation reaches 1 per μm at 3.82 eV, and at 4.27 eV all of them do, a spread of 0.44 eV. The first polarisation lies at 26° from c and the last along b, 90° apart.", "Up to 11 eV, the mean ε₂, smoothed by 0.1 eV, has peaks of 2.4 at 4.6 eV, 3.9 at 6.4 eV and 4.1 at 8.3 eV."]}, "run_times": {"this_property": ["HSE06 single point with band energies (12 atoms, 15 k-points, bands at 6 k-points): 22 s on 16 vCPUs (Intel Xeon).", "r²SCAN+rVV10 single point with independent-particle optics (12 atoms, 60 k-points, 117 bands, k·p interpolation between the k-points): 80 s on 4 vCPUs (Intel Xeon).", "r²SCAN+rVV10 single point with independent-particle optics (12 atoms, 60 k-points, 1 k-point for the optics, 28 empty bands): 54 s on 4 vCPUs (Intel Xeon).", "Together these used 15 vCPU-minutes."]}}